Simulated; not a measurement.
{"formula": "Hf2CoRhSb2", "space_group": "Pm", "property": "Bader charges", "method": {"name": "r²SCAN, with Bader's analysis of the density", "program": "our DFT code", "known_error": "In our tests on over 100 crystals, our DFT code's and VASP's mean charges of an element differed by 0.01 e in the median, and by about 0.3 e at most, in perchlorates, where our DFT code's match a calculation with all the electrons."}, "notes": ["Sites are numbered by element in the order of the structure's list, and are given only where an element's atoms differ by 0.05 e or more.", "A Bader charge is not an oxidation state: in a salt it's usually smaller, and in an alloy it also counts how the atoms share the space.", "Our own script averages the atoms' charges, and gives any maximum of the density on a bond between two like atoms of a non-metal or metalloid to those atoms.", "The values leave out spin–orbit coupling.", "The remaining notes are on the crystal's structure and ground state.", "r²SCAN puts the magnetic metals Cr, Fe and Co too low in energy beside many of their compounds, so one that has been made can seem unstable, most of all where that element is among its competing phases."], "caution": "The crystal's structure or ground state is in some doubt; see the notes after the results.", "values": {"mean_charges_e": {"Hf": 1.63, "Co": -0.97, "Rh": -1.4, "Sb": -0.45}, "charges_of_unlike_sites_e": {"Hf1": 1.57, "Hf2": 1.63, "Hf3": 1.67, "Hf4": 1.67, "Hf5": 1.63, "Hf6": 1.67, "Hf7": 1.6, "Hf8": 1.63, "Sb1": -0.38, "Sb2": -0.54, "Sb3": -0.44, "Sb4": -0.45, "Sb5": -0.52, "Sb6": -0.45, "Sb7": -0.29, "Sb8": -0.54}, "mean_basin_volumes_Å3": {"Hf": 14.6, "Co": 16.0, "Rh": 21.2, "Sb": 25.0}}, "structure": {"cell": {"a": 7.542, "b": 4.346, "c": 14.427, "beta": 99.87}, "sites": [["Hf", "1a", 0, 0, 0], ["Hf", "1a", 0.2437, 0, 0.7507], ["Hf", "1a", 0.4927, 0, 0.5021], ["Hf", "1a", 0.7469, 0, 0.2442], ["Hf", "1b", 0.0043, 0.5, 0.5034], ["Hf", "1b", 0.2463, 0.5, 0.2444], ["Hf", "1b", 0.5009, 0.5, 0.0029], ["Hf", "1b", 0.7574, 0.5, 0.7548], ["Co", "1a", 0.186, 0, 0.565], ["Co", "1a", 0.6872, 0, 0.062], ["Co", "1a", 0.9397, 0, 0.8154], ["Co", "1b", 0.1864, 0.5, 0.0612], ["Rh", "1a", 0.4334, 0, 0.3096], ["Rh", "1b", 0.4369, 0.5, 0.8145], ["Rh", "1b", 0.6868, 0.5, 0.5657], ["Rh", "1b", 0.9363, 0.5, 0.3101], ["Sb", "1a", 0.1237, 0, 0.3797], ["Sb", "1a", 0.3715, 0, 0.1191], ["Sb", "1a", 0.633, 0, 0.8787], ["Sb", "1a", 0.8815, 0, 0.6297], ["Sb", "1b", 0.1202, 0.5, 0.8782], ["Sb", "1b", 0.3669, 0.5, 0.6253], ["Sb", "1b", 0.6241, 0.5, 0.3756], ["Sb", "1b", 0.8733, 0.5, 0.1193]], "relaxed_in": "r²SCAN", "starting_structure": "a calculated one from the Open Quantum Materials Database"}, "ground_state": {"method": "r²SCAN", "program": "our DFT code", "energy_above_hull_meV_per_atom": 13, "magnetic_order": "none"}, "notes_on_the_results": {"notes": ["The remaining notes are on the crystal's structure and ground state.", "Without spin–orbit coupling, a narrow gap in r²SCAN of a compound of Sb, Te, Hg or Tl can be too wide as well as too narrow."]}, "run_times": {"this_property": ["Our DFT code, r²SCAN single point with Bader charges (24 atoms, 80 k-points): 78 s on 16 vCPUs (AMD EPYC)."]}}